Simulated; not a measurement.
{"formula": "Ag2ZnSnTe4", "space_group": "I-42m", "property": "Raman spectrum", "method": {"name": "harmonic modes at Γ, from force constants by displacements in r²SCAN+rVV10", "program": "The DFT code, with our own scripts for the modes and their symmetries", "known_error": "In our tests on 8 metals, half of 23 measured Raman lines were met within 2.1%, but three were 13 to 15% off."}, "notes": ["Only a few kinds of bond are examined in naming a mode's motion, so it may also stretch others.", "The lines' areas aren't calculated.", "The k-points can move a metal's low modes far: in our tests a denser mesh raised one by half in one metal, and made a large imaginary one real in another.", "The values leave out spin–orbit coupling.", "The remaining notes are on the crystal's structure and ground state.", "r²SCAN+rVV10 puts Cu's and Ag's filled d levels too high, so such a compound's gap is typically 0.6 to 1.1 eV too narrow, and can close."], "caution": "Some of these results are doubtful; see the notes after them.", "values": {"lines_allowed_by_symmetry": 14, "strongest_line_cm-1": null, "strongest_line_percent_of_area": null, "strongest_line_efficiency_1e-9_per_cm_per_sr": null, "total_efficiency_1e-9_per_cm_per_sr": null, "lines": [{"frequency_cm-1": 30, "symmetry": "E", "kinetic_energy_and_motion": "Te 44%, Ag 33%"}, {"frequency_cm-1": 34, "symmetry": "B1", "kinetic_energy_and_motion": "Ag 66%, Te 34%"}, {"frequency_cm-1": 54, "symmetry": "E", "kinetic_energy_and_motion": "Ag 48%, Te 37%"}, {"frequency_cm-1": 59, "symmetry": "B2", "kinetic_energy_and_motion": "Te 49%, Sn 27%, Zn 24%"}, {"frequency_cm-1": 115, "symmetry": "B2", "kinetic_energy_and_motion": "Ag 76%, Te 17%; stretches Ag–Te"}, {"frequency_cm-1": 118, "symmetry": "E", "kinetic_energy_and_motion": "Ag 49%, Te 24%, Zn 19%; stretches Ag–Te"}, {"frequency_cm-1": 125, "symmetry": "A1", "kinetic_energy_and_motion": "Te 100%"}, {"frequency_cm-1": 134, "symmetry": "E", "kinetic_energy_and_motion": "Te 54%, Ag 44%; stretches Ag–Te"}, {"frequency_cm-1": 136, "symmetry": "A1", "kinetic_energy_and_motion": "Te 100%"}, {"frequency_cm-1": 158, "symmetry": "E", "kinetic_energy_and_motion": "Zn 53%, Te 43%; stretches Zn–Te"}, {"frequency_cm-1": 158, "symmetry": "B1", "kinetic_energy_and_motion": "Te 66%, Ag 34%; stretches Ag–Te"}, {"frequency_cm-1": 171, "symmetry": "B2", "kinetic_energy_and_motion": "Te 51%, Zn 29%, Sn 20%; stretches Zn–Te"}, {"frequency_cm-1": 173, "symmetry": "E", "kinetic_energy_and_motion": "Sn 56%, Te 41%"}, {"frequency_cm-1": 191, "symmetry": "B2", "kinetic_energy_and_motion": "Sn 36%, Zn 36%, Te 28%; stretches Zn–Te"}], "optical_modes_by_where_symmetry_allows_them": {"Raman": "2A1 + 2B1", "Raman and infrared": "4B2 + 6E", "neither Raman nor infrared": "A2"}}, "structure": {"cell": {"a": 6.231, "c": 13.017}, "sites": [["Ag", "4d", 0, 0.5, 0.25], ["Zn", "2a", 0, 0, 0], ["Sn", "2b", 0, 0, 0.5], ["Te", "8i", 0.2593, 0.2593, 0.3765]], "relaxed_in": "r²SCAN+rVV10", "starting_structure": "a guess, made by putting other elements into a structure that a learned potential had relaxed, and scaling its cell"}, "ground_state": {"method": "r²SCAN+rVV10", "program": "dft", "energy_above_hull_meV_per_atom": 37, "magnetic_order": "none"}, "notes_on_the_results": {"notes": ["In r²SCAN+rVV10 the crystal has no gap, so any laser would be in resonance.", "A separate calculation of its harmonic spectrum, by frozen waves, found no imaginary mode at its own wavevectors."]}, "run_times": {"this_property": ["r²SCAN+rVV10 finite-difference Γ-point phonons with their ground state (8 atoms, 392 k-points): 7.8 min on 16 vCPUs (Intel Xeon)."]}}